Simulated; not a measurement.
{"series": "added HCl (3/2 for each (1×1) cell), on bare (110) faces of the class: compound semiconductor", "what_changes": "the material, and with it the slab's cell and thickness", "about": "These values are gathered from the members' own records, and the series may have further members that aren't given here. A pair of members is compared in the methods that have both. The methods disagree on it if two put it in opposite orders, each by more than any stated margin, and it's otherwise too close to tell if one is within that margin. Signs are counted likewise. A percentage is null where the mean size is within the margin. Agreement between methods doesn't show that they're right.", "quantities": [{"quantity": "the mean energy of HCl(g) → HCl(surface, split or whole), in eV", "methods_and_checks": ["r²SCAN+rVV10, on the lowest structures that a search on learned potentials and DFT's relaxations found. A mean or a change counts from the starting surface. RPBE, rev-vdW-DF2 and HSE06 are single points on the r²SCAN+rVV10 structures and lattice, and of those only rev-vdW-DF2 has dispersion. The cell keeps the untreated lattice, so a modified layer can be strained. Energies have no zero-point, thermal or spin–orbit terms, and none is a barrier. Against measurements, r²SCAN+rVV10 overbound atoms on metals by a mean 12% of their bonds (28% for halogens), where RPBE erred by 5%, and its shifts of levels were off by 38%. Both missed our marks. No binding energy was checked on a semiconductor."], "members": [{"member": "bare GaAs(110), at 6.7 per nm²", "note": "Back bonds broken in the cell: 6. Added atoms that lie beneath a neighbour: 0. Atoms other than H, N, O, S and halogens that lie over 1.2 Å from the starting places that they best match: 3 As (up to 6.5 Å; 3 lifted by over 1.5 Å, and at most 3.2) and 3 Ga (up to 4.8 Å; 3 lifted by over 1.5 Å, and at most 2.5). Still whole: 0 of the 9 HCl. New bonds among the surface's own atoms: 3 As–Ga. A structure with no broken back bond, and no added atom beneath a neighbour, is within 0.01 eV for each added atom, which is too near to rank.", "r²SCAN+rVV10": -1.09, "RPBE": -0.53, "rev-vdW-DF2": -0.89, "HSE06": -0.85}, {"member": "bare InP(110), at 6.1 per nm²", "note": "Back bonds broken in the cell: 3. Added atoms that lie beneath a neighbour: 2. Atoms other than H, N, O, S and halogens that lie over 1.2 Å from the starting places that they best match: 1 In (up to 3.8 Å; 1 lifted by over 1.5 Å, and at most 3.6) and 1 P (up to 2.6 Å; 1 lifted by over 1.5 Å, and at most 2.3). Still whole: 0 of the 9 HCl.", "r²SCAN+rVV10": -1.33, "RPBE": -0.8, "rev-vdW-DF2": -1.17, "HSE06": -1.08}], "agreement": {"margin": 0.03, "all methods": {"on_each_member's_sign": {"agree": 2, "disagree": 0}, "on_each_pair's_order": {"agree": 1, "disagree": 0}}, "RPBE against r²SCAN+rVV10": {"on_each_member's_sign": {"agree": 2, "disagree": 0}, "on_each_pair's_order": {"agree": 1, "disagree": 0}, "mean_difference": 0.545, "mean_absolute_difference_as_percent_of_the_mean_size": 45.0, "mean_absolute_difference_in_changes_between_members_as_percent_of_their_mean_size": 12.5}, "rev-vdW-DF2 against r²SCAN+rVV10": {"on_each_member's_sign": {"agree": 2, "disagree": 0}, "on_each_pair's_order": {"agree": 1, "disagree": 0}, "mean_difference": 0.18, "mean_absolute_difference_as_percent_of_the_mean_size": 14.9, "mean_absolute_difference_in_changes_between_members_as_percent_of_their_mean_size": 16.7}, "HSE06 against r²SCAN+rVV10": {"on_each_member's_sign": {"agree": 2, "disagree": 0}, "on_each_pair's_order": {"agree": 1, "disagree": 0}, "mean_difference": 0.245, "mean_absolute_difference_as_percent_of_the_mean_size": 20.2, "mean_absolute_difference_in_changes_between_members_as_percent_of_their_mean_size": 4.2}}}, {"quantity": "the rise of the vacuum level over the slab's inside, in eV", "methods_and_checks": ["r²SCAN+rVV10, on the lowest structures that a search on learned potentials and DFT's relaxations found. A mean or a change counts from the starting surface. RPBE, rev-vdW-DF2 and HSE06 are single points on the r²SCAN+rVV10 structures and lattice, and of those only rev-vdW-DF2 has dispersion. The cell keeps the untreated lattice, so a modified layer can be strained. Energies have no zero-point, thermal or spin–orbit terms, and none is a barrier. Against measurements, r²SCAN+rVV10 overbound atoms on metals by a mean 12% of their bonds (28% for halogens), where RPBE erred by 5%, and its shifts of levels were off by 38%. Both missed our marks. No binding energy was checked on a semiconductor. A rebuilt layer's shift of levels depends on the structure that its search ended in, which all the methods share. In 76 such layers a second search moved it by a mean 22% (0.24 eV) in r²SCAN+rVV10, and by up to 2 eV, with a change of sign. It moved 78 plain overlayers' shifts by a mean 4%, and seven of those by 0.05 to 0.5 eV."], "members": [{"member": "bare GaAs(110), at 6.7 per nm²", "r²SCAN+rVV10": -0.47, "RPBE": -0.32, "rev-vdW-DF2": -0.34, "HSE06": -0.42}, {"member": "bare InP(110), at 6.1 per nm²", "r²SCAN+rVV10": 1.59, "RPBE": 1.63, "rev-vdW-DF2": 1.58, "HSE06": 1.69}], "agreement": {"margin": 0.03, "all methods": {"on_each_member's_sign": {"agree": 2, "disagree": 0}, "on_each_pair's_order": {"agree": 1, "disagree": 0}}, "RPBE against r²SCAN+rVV10": {"on_each_member's_sign": {"agree": 2, "disagree": 0}, "on_each_pair's_order": {"agree": 1, "disagree": 0}, "mean_difference": 0.095, "mean_absolute_difference_as_percent_of_the_mean_size": 9.2, "mean_absolute_difference_in_changes_between_members_as_percent_of_their_mean_size": 5.3}, "rev-vdW-DF2 against r²SCAN+rVV10": {"on_each_member's_sign": {"agree": 2, "disagree": 0}, "on_each_pair's_order": {"agree": 1, "disagree": 0}, "mean_difference": 0.06, "mean_absolute_difference_as_percent_of_the_mean_size": 6.8, "mean_absolute_difference_in_changes_between_members_as_percent_of_their_mean_size": 6.8}, "HSE06 against r²SCAN+rVV10": {"on_each_member's_sign": {"agree": 2, "disagree": 0}, "on_each_pair's_order": {"agree": 1, "disagree": 0}, "mean_difference": 0.075, "mean_absolute_difference_as_percent_of_the_mean_size": 7.3, "mean_absolute_difference_in_changes_between_members_as_percent_of_their_mean_size": 2.4}}}]}